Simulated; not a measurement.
{"formula": "Ti3Mn4P4", "space_group": "Immm", "property": "altermagnetism and spin splitting", "method": {"name": "r²SCAN", "program": "The DFT code and BoltzTraP2 26.3.1", "known_error": "Its classing of a given order agreed with a second analysis for all 137 antiferromagnets in our tests, and r²SCAN overstated the largest splitting by 40% in the one metal that we set against photoemission (Yang et al., arXiv:2405.12575)."}, "notes": ["The remaining notes are on the crystal's structure and ground state.", "r²SCAN can give a metal moments that are too large, or that the real one lacks, and can choose the wrong order."], "values": {"is_altermagnet": true, "largest_spin_moment_within_a_sphere_μB": 2.35, "wave_type": "d", "mean_splitting_in_the_top_1_eV_of_filled_states_eV": 0.081, "mean_splitting_in_the_bottom_1_eV_of_empty_states_eV": 0.082, "largest_splitting_in_those_filled_states_eV": 0.334, "largest_spin_polarisation_of_a_current_percent": 9, "is_clearly_below_other_sorts_of_order": null, "best_other_order_less_best_altermagnet_meV_per_magnetic_atom": 26}, "structure": {"cell": {"a": 3.455, "b": 6.79, "c": 12.269}, "sites": [["Ti", "2a", 0, 0, 0], ["Ti", "4j", 0.5, 0, 0.3867], ["Mn", "8l", 0, 0.3017, 0.3261], ["P", "4h", 0, 0.204, 0.5], ["P", "4i", 0, 0, 0.2275]], "relaxed_in": "r²SCAN", "starting_structure": "a calculated one from the Alexandria database"}, "ground_state": {"method": "r²SCAN", "program": "dft", "energy_above_hull_meV_per_atom": 84, "magnetic_order": "antiferromagnetic"}, "notes_on_the_results": {"notes": ["In the calculated order, spins are parallel out to 2.64 Å, and opposed in all of the Mn–Mn pairs at 2.69 Å and in none at 3.45 Å. The real crystal's pattern can be another.", "It is an altermagnet, of d-wave type. No translation or inversion takes one spin's atoms to the other's, but a twofold rotation does. So the two spins' bands are split, with a sign that changes across two surfaces through Γ. Of the orders that were searched, the best that isn't an altermagnet lies 32 meV per Mn higher. That compares the best order of each sort on the structure and k-points of the search's rougher runs, and so leaves out what each gains by relaxing. An order that alternates from cell to cell is no altermagnet. For each of the 4 distinct ways to double the cell, the one that is most like this order was also run, with no atom moved from this order's own relaxed structure. The lowest of those, which alternates across the (011) planes, lies 26 meV per Mn higher. The energy that is given for the best other order counts the lowest of the doubled cells too.", "The splittings leave out spin–orbit coupling, and are between each band and the same band of the other spin at its k-point. A mean splitting is over a mesh of 1,009 k-points that is skewed to keep off the planes where symmetry allows no splitting. The largest splitting found in the top 1 eV of the filled states is 0.33 eV, between −0.02 and +0.32 eV from the Fermi level, at a point near k = (0.33, 0.25, 0.5). Bands are paired in order of energy, which understates a splitting where they cross. By BoltzTraP2, at 300 K and with one relaxation time for both spins, a current is polarised by up to 9%, one way roughly along [0 2 1] and the other way roughly along [0 2 −1]. Here k is in the reciprocal axes of the conventional cell."]}, "run_times": {"this_property": ["r²SCAN single point with band energies (11 atoms, 648 k-points, bands at 504 k-points, spin-polarised): 2.0 min on 16 vCPUs (Intel Xeon).", "BoltzTraP2, band interpolation and Boltzmann transport for one spin (11 atoms, 8 bands, 414 irreducible k-points): 2 s on 16 vCPUs (AMD EPYC).", "r²SCAN single point, 5 runs (spin-polarised): from 20 s (11 atoms, 480 k-points) to 72 s (22 atoms, 240 k-points) on 16 vCPUs, summing to 3.6 min.", "Together these used 91 vCPU-minutes."]}}